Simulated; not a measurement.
{"formula": "TlPrTe2", "space_group": "R-3m", "property": "band gap under pressure", "method": {"name": "r²SCAN+rVV10, from cells of slightly less and more volume with the shape and atoms relaxed, at 0 K", "program": "our DFT code", "known_error": "In our tests of r²SCAN on nine mostly stiff crystals without moments, the gap's dE/d ln V was on average 1.0 eV from the measured one and its dE/dP 7 meV per GPa, though a soft crystal's error per GPa can be many times that; none of those tests used our PAW files with 4f in the core."}, "notes": ["With 4f held in the core, the band edges are those of the other electrons, and the real crystal may have a 4f level between them.", "The slopes leave out spin–orbit coupling, which can change them.", "The remaining notes are on the crystal's structure and ground state.", "Pr is calculated as trivalent, with its 4f electrons held in the core, so their moment and levels are left out. Its PAW file is pslibrary's, regenerated with an added f projector that was set by agreement with VASP.", "Without spin–orbit coupling, a narrow gap in r²SCAN+rVV10 of a compound of Sb, Te, Hg or Tl can be too wide as well as too narrow.", "With spin–orbit coupling a gap in r²SCAN+rVV10 is usually too narrow, so it needn't be nearer the real one than the gap without.", "The ground state's values with spin–orbit coupling are our DFT code's without it, plus the changes that VASP finds in r²SCAN, since our DFT code can't add it with our PAW files that hold 4f electrons in the core."], "caution": "The crystal's structure or ground state is in some doubt; see the notes after the results.", "values": {"gap_slope_with_pressure_meV_per_GPa": -157, "gap_slope_with_log_volume_eV": 5.29, "least_direct_gap_slope_with_log_volume_eV": 3.47, "hydrostatic_bulk_modulus_GPa": 33.6}, "structure": {"cell": {"a": 4.561, "c": 24.214}, "sites": [["Tl", "3a", 0, 0, 0], ["Pr", "3b", 0, 0, 0.5], ["Te", "6c", 0, 0, 0.2418]], "relaxed_in": "r²SCAN+rVV10", "starting_structure": "a calculated one from the Materials Project"}, "ground_state": {"method": "r²SCAN+rVV10", "program": "our DFT code", "energy_above_hull_meV_per_atom": 0, "band_gap_eV": 0.72, "band_gap_with_spin_orbit_eV": 0.62, "magnetic_order_without_4f_moments": "none"}, "notes_on_the_results": {"notes": ["With 2% less and more volume (steps of 0.02 in ln V), and the shape and atoms relaxed, the pressure changes by +0.70 and −0.64 GPa, which is a bulk modulus of 33.6 GPa. Each 1% of volume changes a by 0.33% and c by 0.33%.", "The r²SCAN+rVV10 gap changes by −108 meV when squeezed and by +103 meV when stretched, so dE/d ln V is 5.29 eV and dE/dP is −157.4 meV per GPa.", "The least direct gap changes by −72 meV when squeezed and by +67 meV when stretched, so its dE/d ln V is 3.47 eV and its dE/dP is −103.2 meV per GPa.", "The remaining notes are on the crystal's structure and ground state.", "The ground state's band edges weren't searched for again with spin–orbit coupling, so its gap with that may be too wide."]}, "run_times": {"this_property": ["Our DFT code, r²SCAN+rVV10 relaxation in a fixed cell, 5 runs (4 atoms, 256 k-points): from 11 s (1 step) to 19 s (3 steps) on 4 vCPUs (AMD EPYC), summing to 76 s.", "Our DFT code, r²SCAN+rVV10 single point with band energies, 3 runs (4 atoms, 196 k-points, bands at 39 k-points): 10 to 14 s each on 4 vCPUs (AMD EPYC), summing to 37 s.", "Together these used 7.5 vCPU-minutes."]}}